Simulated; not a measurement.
{"formula": "Ac5Np2S12", "space_group": "C2/m", "property": "altermagnetism and spin splitting", "method": {"name": "r²SCAN+rVV10", "program": "dft", "known_error": "Its classing of a given order agreed with a second analysis for all 137 antiferromagnets in our tests, so it is as sure as the calculated order and structure."}, "notes": ["These values belong to the calculated collinear order, which may well not be the real one, and another order would have others.", "In the calculated order, spins are opposed in half of the Np–Np pairs at 3.87 Å. The real crystal's pattern can be another.", "The values leave out spin–orbit coupling.", "The remaining notes are on the crystal's structure and ground state.", "A partly filled 5f shell has several states in r²SCAN, and a calculation can end in one that is up to 0.1 eV per atom above the lowest, with another gap and another ranking of the magnetic orders.", "The moments on neptunium are the spins alone, without the orbital moment, which opposes the spin and is usually as large or larger. The real moments on neptunium, and their order, may be quite different, or they may vanish.", "r²SCAN puts the filled 5f levels of neptunium too high and the empty ones too low, so the real gap may be much wider than r²SCAN's.", "r²SCAN+rVV10 can choose the wrong magnetic order, or give one to a crystal that really has none."], "caution": "The crystal's structure or ground state is in some doubt; see the notes after the results.", "structure": {"cell": {"a": 16.193, "b": 7.733, "c": 9.386, "beta": 107.35}, "sites": [["Ac", "2a", 0, 0, 0], ["Ac", "4i", 0.2984, 0, 0.1396], ["Ac", "4i", 0.3092, 0, 0.6704], ["Np", "4h", 0, 0.2505, 0.5], ["S", "4i", 0.0005, 0, 0.3142], ["S", "4i", 0.4981, 0, 0.2986], ["S", "8j", 0.1498, 0.2502, 0.0697], ["S", "8j", 0.1681, 0.2655, 0.5844]], "relaxed_in": "r²SCAN+rVV10", "starting_structure": "a calculated one from the Alexandria database"}, "values": {"is_altermagnet": false, "largest_spin_moment_within_a_sphere_μB": 2.64}, "ground_state": {"method": "r²SCAN+rVV10", "program": "dft", "energy_above_hull_meV_per_atom": 134, "magnetic_order": "antiferromagnetic"}, "notes_on_the_results": {"notes": ["It isn't an altermagnet, since a translation takes one spin's atoms to the other's, which makes the two spins' bands the same at every k-point. None of the orders that were searched is one.", "The remaining notes are on the crystal's structure and ground state.", "The ground state's band edges weren't searched for again with spin–orbit coupling, so its gap with that may be too wide."]}}